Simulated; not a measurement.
{"formula": "NaF", "space_group": "Fm-3m", "property": "the elastic constants, and the bulk, shear and Young's moduli", "method": {"name": "small strains, starting from the crystal as relaxed in vdW-DF3-opt2", "program": "VASP 6.6.1", "run_in": "vdW-DF3-opt2", "as_run": ["VASP strained the relaxed crystal, in vdW-DF3-opt2."], "in_general": "The cell is strained slightly along each independent direction, its atoms are relaxed, and the elastic constants are read from the stresses, in the ground state's own method and magnetic order. The moduli are Hill's means for a dense polycrystal at 0 K. They say how a perfect crystal gives at first, and nothing of when it yields or breaks. Our DFT code, VASP or ABINIT gives the forces and stresses, and our own scripts fit the constants to them. Outside our DFT code they also relax the atoms, and they correct VASP's stress for its cutoff."}, "notes": ["VASP strained the relaxed crystal, in vdW-DF3-opt2."], "values": {"bulk_modulus_in_GPa": 50, "shear_modulus_in_GPa": 34, "Young's_modulus_in_GPa": 83}, "structure": {"cell": {"a": 4.628}, "sites": [["Na", "4a", 0, 0, 0], ["F", "4b", 0.5, 0.5, 0.5]], "relaxed_in": "vdW-DF3-opt2", "starting_structure": "a measured one from the Crystallography Open Database"}, "notes_on_the_results": {"notes": ["Elastic constants in GPa (atoms relaxed under strains of about 1%): C₁₁ = 110, C₁₂ = 20.7, C₄₄ = 27.9.", "A polycrystal, by Hill's mean: bulk modulus 50.4 GPa, shear modulus 33.7 GPa, Young's modulus 82.7 GPa, Poisson's ratio 0.23."]}, "run_times": {"this_calculation": ["The learned potential PET-OMat, finite-difference Hessian to precondition DFT's relaxation, 2 runs (2 atoms): 1 s each on 4 vCPUs (AMD EPYC).", "VASP, vdW-DF3-opt2 relaxation in a fixed cell for the elastic constants, 2 runs (2 atoms, 9×9×9 k-mesh, 1 step): 16 to 17 s each on 16 vCPUs (AMD EPYC).", "Together these used 8.9 vCPU-minutes."]}}